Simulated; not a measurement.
{"material": "P-3m1 Ta₂C(0001) on Pm-3m Cu₃Au(111)", "family": "joints between two conductors", "design": {"substrate": "Cu3Au", "film": "Ta2C", "fit": 1}, "method": "One abrupt interface between two stoichiometric slabs in vacuum, at 0 K, with the film strained to the substrate. Indices are on the axes of each space group's standard setting. Each crystal was relaxed beforehand in r²SCAN+rVV10 in VASP. The learned potential PET-MAD ranked its faces and endings, and with D3 chose the arrangement, and but for magnetic metals and some other magnets set the film's thinning and inner displacements and each slab's far face, which DFT holds as they are. r²SCAN+rVV10 in our DFT code (PAW, 480 eV, dipole correction) relaxed up to 6 Å on each side of the interface, and the same atoms of each slab alone, for up to three pairs of endings. The values are those of the pair with the highest work of separation less the cost of its two cuts, which is the potential's less what the bare slabs gain in DFT.", "check_against_measurements": {"summary": "The works were compared with published values for 30 pairs. The 6 pairs of solid elements, whose values rest on estimated surface energies, were 0.27 J/m² off (root mean square), but the 24 of a metal on a carbide, nitride or boride, mostly measured as liquid drops and then raised by 28% (the median by which the solid metals' calculated surface energies exceed their liquids' measured surface tensions), were 1.3 J/m² too high on average, and their differences hardly beat predicting none (1.15 against 1.26 J/m²). The work functions of 41 faces, nearly all of elements, were 0.31 eV off, and 0.11 eV too low on average. Works between other compounds, and the distance, are unchecked. About a fifth of the library was added after this comparison: most of its magnets, ordered alloys and semimetals, every crystal of over 24 atoms, and those with Pr, Nd or a noble gas.", "properties": {"work of separation": {"bar": "missed, with an error in a change of 1.18 J/m², against a bar of 0.45 and 1.44 for predicting no change", "least_change_taken_as_resolved": "1.45 J/m²"}, "contact potential": {"bar": "missed, with an error in a change of 0.41 eV, against a bar of 0.30 and 0.82 for predicting no change", "least_change_taken_as_resolved": "0.45 eV"}}}, "warnings": ["Nothing tests how far the two crystals would react in time, or whether this interface could be grown. Other faces, endings or oxygen contents can give very different values."], "substrate": {"formula": "Cu3Au", "space_group": "Pm-3m", "lattice_lengths_A": [3.726, 3.726, 3.726], "face": "(111)", "cells_in_the_ending": 1, "outer_planes_before_relaxing": "Cu₃Au, Cu₃Au at 2.2 Å", "on_the_relaxed_bare_face": "each element's outermost atom lies at a depth of 0.0 Å for Au and 0.1 Å for Cu", "bare_work_function_eV": 5.0}, "film": {"formula": "Ta2C", "space_group": "P-3m1", "lattice_lengths_A": [3.103, 3.103, 4.935], "face": "(0001)", "cells_in_the_ending": 1, "outer_planes_before_relaxing": "Ta, C at 1.3 Å, Ta at 2.5 Å", "on_the_relaxed_bare_face": "each element's outermost atom lies at a depth of 0.0 Å for Ta and 1.2 Å for C", "note": "The lattice lengths are the unstrained crystal's, and the bare levels the strained film's.", "bare_work_function_eV": 5.06}, "fit": "3 cells of Ta₂C(0001) on 1 of Cu₃Au(111), with [01-10] along [10-1], in 24.0 Å² and 51 atoms; the film is strained by −1.9% and −1.9% in the plane and +1.5% along its normal", "values": {"work_of_separation_J_per_m2": 4.23, "shortest_distance_across_A": 2.58, "contact_potential_eV": 0.06}, "standard_errors": {}, "definitions": {"work_of_separation_J_per_m2": "The energy to part the interface into two relaxed slabs, with the film still strained.", "shortest_distance_across_A": "The shortest distance between an atom of the substrate and one of the film.", "contact_potential_eV": "The film's work function less the substrate's, on the bare faces that join."}, "search": ["the learned potential PET-MAD, with D3's dispersion, relaxed 32 placings, and has a work of separation of 4.52 J/m² for this one", "Cu₃Au ends, before relaxing and in one cell of its face, in Cu₃Au, Cu₃Au at 2.2 Å", "Ta₂C ends, before relaxing and in one cell of its face, in Ta, C at 1.3 Å, Ta at 2.5 Å"], "other_endings": [], "bonding": "shortest distance across 2.58 Å (Ta–Cu, the film's atom first); contacts within 1.17 times their covalent radii and 0.7 Å of both atoms' shortest: Ta–Cu 29.1 per nm² at 2.58–3.07 Å, Ta–Au 8.3 per nm² at 2.67–3.00 Å", "structure": {"cell_A": [[5.269, 0.0, 0.0], [-2.635, 4.563, 0.0], [0.0, 0.0, 40.32]], "symbols": "Cu Cu Cu Au Cu Cu Cu Au Cu Cu Cu Au Cu Cu Cu Au Cu Cu Cu Au Cu Cu Cu Au Ta C Ta Ta C Ta Ta C Ta Ta C Ta Ta C Ta Ta C Ta Ta C Ta Ta C Ta Ta C Ta", "substrate_atoms": 24, "positions_from_the_learned_potential_A": [[-1.36, 3.83, 7.46], [0.0, 1.47, 7.46], [1.36, 3.83, 7.46], [2.64, 1.52, 7.35], [3.94, 0.77, 9.55], [2.64, 3.03, 9.55], [1.33, 0.77, 9.55], [0.0, 3.04, 9.56], [1.32, 2.28, 11.69], [2.63, 0.0, 11.69], [3.95, 2.28, 11.68], [0.0, 0.0, 11.68], [-1.33, 3.8, 13.83], [-0.0, 1.54, 13.81], [1.32, 3.8, 13.82], [2.63, 1.51, 13.82], [4.01, 0.77, 15.93], [2.64, 2.98, 15.97], [1.26, 0.77, 15.93], [0.0, 3.09, 15.98], [1.22, 2.32, 18.19], [2.64, 0.36, 17.97], [-1.2, 2.34, 18.21], [2.63, 4.47, 18.11], [1.77, 1.09, 32.97], [3.53, 1.09, 31.68], [0.02, 4.13, 30.4], [1.77, 1.09, 27.96], [3.53, 1.09, 26.69], [0.01, 4.13, 25.41], [1.77, 1.07, 22.97], [3.52, 1.07, 21.68], [0.01, 4.07, 20.4], [-0.86, 2.61, 32.97], [0.89, 2.61, 31.68], [0.02, 1.09, 30.4], [-0.86, 2.61, 27.96], [0.89, 2.61, 26.69], [0.01, 1.08, 25.41], [-0.87, 2.6, 22.98], [0.9, 2.6, 21.72], [0.02, 1.12, 20.45], [1.77, 4.13, 32.97], [-1.74, 4.13, 31.68], [2.65, 2.61, 30.4], [1.77, 4.13, 27.96], [-1.74, 4.13, 26.69], [2.65, 2.61, 25.41], [1.77, 4.12, 22.97], [-1.74, 4.12, 21.68], [2.64, 2.58, 20.44]], "relaxed_positions_A": [[-1.36, 3.83, 7.46], [0.0, 1.47, 7.46], [1.36, 3.83, 7.46], [2.64, 1.52, 7.35], [3.94, 0.77, 9.55], [2.64, 3.03, 9.55], [1.33, 0.77, 9.55], [0.0, 3.04, 9.56], [1.32, 2.28, 11.69], [2.63, 0.0, 11.69], [3.95, 2.28, 11.68], [0.0, 0.0, 11.68], [-1.33, 3.81, 13.83], [-0.01, 1.56, 13.81], [1.31, 3.81, 13.83], [2.63, 1.52, 13.82], [3.99, 0.78, 15.94], [2.61, 2.98, 15.99], [1.24, 0.79, 15.93], [-0.02, 3.1, 16.01], [1.19, 2.36, 18.24], [2.61, 0.37, 17.98], [-1.23, 2.33, 18.23], [2.63, 4.47, 18.12], [1.77, 1.1, 33.0], [3.52, 1.09, 31.71], [0.01, 4.14, 30.42], [1.77, 1.09, 27.99], [3.52, 1.09, 26.72], [0.01, 4.13, 25.44], [1.77, 1.09, 22.98], [3.52, 1.08, 21.7], [0.01, 4.08, 20.42], [-0.87, 2.62, 33.0], [0.89, 2.62, 31.71], [0.01, 1.09, 30.42], [-0.87, 2.61, 27.99], [0.89, 2.61, 26.72], [0.01, 1.09, 25.44], [-0.87, 2.62, 22.99], [0.89, 2.62, 21.75], [0.01, 1.14, 20.48], [1.77, 4.14, 33.0], [-1.74, 4.14, 31.71], [2.65, 2.61, 30.42], [1.77, 4.14, 27.99], [-1.75, 4.14, 26.72], [2.64, 2.61, 25.44], [1.77, 4.14, 22.98], [-1.74, 4.13, 21.7], [2.63, 2.6, 20.47]], "largest_force_eV_per_A": 0.016}, "run_times": ["structure search with the learned potential PET-MAD and D3 (51 atoms): 79 s on 16 vCPUs (AMD EPYC).", "r²SCAN+rVV10 relaxation of a slab in our DFT code, 3 runs (24 to 51 atoms): 41 to 134 s each on 16 vCPUs (AMD EPYC).", "r²SCAN+rVV10 single point of a slab in our DFT code, 3 runs (24 to 51 atoms): 64 to 117 s each on 16 vCPUs (AMD EPYC, Intel Xeon)."]}